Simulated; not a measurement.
{"property": "core-level binding energies and their shifts (XPS)", "surface": "Mo(110), with half a layer of O in threefold hollows (2×1)", "species": "EtSH (ethanethiol), after a reaction on the surface. It is split into C2H5S (bonded to the surface's Mo) and H (bonded to the surface's Mo). Within the adsorbate 1 S–H bond opened.", "structure_from": "r²SCAN+rVV10 in our DFT code relaxed it, after a search with a learned potential. That search was for the whole adsorbate and met this product on the way, so other products may lie lower, and the barrier to it wasn't calculated. In that functional it lies at -2.38 eV from the clean slab and the free adsorbate.", "series": ["Core levels of the products of the adsorption of H2S and the thiols, RSH, on Mo(110), with half a layer of O in threefold hollows (2×1), changing the group R", "Core levels of the products of the adsorption of ethyl compounds, EtX, on Mo(110), with half a layer of O in threefold hollows (2×1), changing the head group X", "Core levels of the products of the adsorption of EtSH on metals with adsorbed O, changing the metal, with its usual cover of O", "Core levels of the products of the adsorption of EtSH on the metals, nitrides and oxides that meet in selective deposition, changing the surface"], "slab": "The slab was cut from the bulk crystal, with 4 atomic layers. The lowest 2 are held at the bulk's places. Here its cell has 64 Mo, 8 O, 2 C, S and 6 H in all, on 1.12 nm², which makes 0.89 of the added species per nm². The pattern of O is borrowed from W(110).", "definition": "A binding energy is the energy that takes one electron out of that atom's core shell, with the other electrons relaxed and the nuclei held, as in the main line of an X-ray photoelectron spectrum (XPS). It counts from the Fermi level. For a shift from a gas, the clean face's work function is added. A shift is this line less the other, so that a positive one is a higher binding energy. Its initial-state part is the change in the depth of the shell's Kohn–Sham level without a hole, and its final-state part is the rest, which is negative where the hole is better screened. Satellites, multiplets and vibrations are left out.", "method": "Plane-wave PAW DFT in VASP 6.6.1, in r²SCAN, RPBE and PBEsol, all on that one structure, with a cutoff of 450 eV, real-space projectors, Gaussian smearing of 0.15 eV, a Γ-centred 3×3 mesh, and the Coulomb kernel cut off across the vacuum. The PAW files are Mo_sv, O, C, S_GW and H. Each energy is the difference of two self-consistent total energies, with and without the hole (ΔSCF). The hole is spherical and has no spin, and the rest of the core is frozen. The runs have no spin. The electron goes to the Fermi level. Our own classical correction, for a charge and its mirror image with the calculated dipole, takes out the repulsion of the hole's periodic images. Charges are Bader's, from critic2, and count the hole's own. They're only a rough guide to a shift, since a hole makes its atom's basin swell, and the border between two atoms of one element moves easily. So a species' gain of Bader electrons overstates what the hole draws from the slab, most of all where its atom is bonded to the surface. A bond here is a distance within about 0.4 Å of the sum of two covalent radii.", "scale": "The calculation gives only differences, so each functional is made to match one measured line of each element, which no shift depends on: S 2p3/2 at 170.2 eV in H2S gas (as given by Jolly, 1980); C 1s at 290.84 eV in CH4 gas (as given by Wang and Chong, 2025); Mo 3d5/2 at 227.9 eV from the Fermi level in molybdenum (as given by the X-Ray Data Booklet).", "known_errors": "Our lab check was on faces of metals, clean and with atoms or small molecules. r²SCAN missed 19 measured shifts of the substrate's own top atoms by 0.07 eV on average, or 20% of their mean size (RPBE by 0.06 eV and PBEsol by 0.06 eV), and by 0.1 at most, and had the right sign in 15 of the 15 of 0.2 eV or more. It missed 34 binding energies by 0.20 eV on average, or 0.05% (RPBE by 0.26 eV and PBEsol by 0.27 eV), and by 0.7 at most. In a change of those from one species or surface to another it missed by 0.29 eV, or 23% of the changes' mean size. That met our own marks. It had no case like this one, with such a species on this sort of substrate, so these values' errors may be larger. On the molecules by which we chose the PAW files, r²SCAN's shifts differed on average from those of all-electron PySCF, whose whole core relaxes, by 0.29 eV for S (6%; 6 molecules; 0.05 eV in the final-state part alone), 0.05 eV for C (1%; 10 molecules; 0.03 eV in the final-state part alone) and 0.17 eV for Mo (3%; 4 molecules; 0.04 eV in the final-state part alone). In tests on Al, Cu or Ru, a line moved by 0.02 eV on average and 0.07 at most with the holes twice as far apart, at the same coverage (6 holes, in PBEsol); by 0.01 eV on average and 0.02 at most with a finer k-mesh (6 holes, in PBEsol); by 0.04 eV on average and 0.14 at most with a cutoff of 600 eV and exact projectors (6 holes, in r²SCAN). At the top of a tall species the holes' distance moved one by 0.11 eV. No thicker slab of a metal was tested. No shift of a surface species from a free molecule was checked against measurements, and such a one also has the error of the face's vacuum level. The lines are for this coverage, and include the field of the species in the other cells. In three PBEsol tests outside metals, a quarter of the coverage moved a line by 0.14 to 0.37 eV, or 14 to 27% of the species' change to the vacuum level. A line also depends on its structure: bonds 0.02 Å shorter moved one molecule's Hf 4f by 0.22 eV.", "substrate": {"about": "Its own lines are of a hole in a supercell of 64 atoms of the bulk crystal, at the slab's calculated lattice. The scales' crystals have lattices of their own, so even a pure metal's line can differ a little from the one that sets its scale.", "binding_energy_eV": {"Mo 3d5/2": {"r²SCAN": 227.9, "RPBE": 227.9, "PBEsol": 227.9}}, "clean_face's_work_function_eV": {"r²SCAN": 5.09, "RPBE": 4.9, "PBEsol": 5.16}, "work_function_with_the_species_in_r²SCAN_eV": 4.4}, "lines": [{"line": "S 2p3/2", "atom": "S1", "which_is": "S in C2H5S, bonded to C, and to 3 Mo of the surface", "atoms_like_it_with_itself": 1, "bond_lengths_ang": {"C": [1.85], "surface Mo": [2.38, 2.46, 2.49]}, "height_over_the_clean_face's_outermost_heavy_atom_ang": 0.7, "binding_energy_eV": {"r²SCAN": 162.22, "RPBE": 162.31, "PBEsol": 162.39}, "shifts": [{"from": "free EtSH's S bonded to H and C", "eV": {"r²SCAN": -1.86, "RPBE": -1.95, "PBEsol": -1.67}, "initial-state_part_in_r²SCAN_eV": 1.78, "final-state_part_in_r²SCAN_eV": -3.64}], "in_r²SCAN": {"bader_charge_without_and_with_the_hole_e": [-0.5, -0.42], "species'_gain_of_bader_electrons_with_the_hole": 0.77, "correction_for_the_hole's_images_already_included_eV": -0.01}}, {"line": "C 1s", "atom": "C2", "which_is": "C in C2H5S, bonded to 2 H, C and S", "atoms_like_it_with_itself": 1, "bond_lengths_ang": {"H": [1.09, 1.09], "C": [1.51], "S": [1.85]}, "height_over_the_clean_face's_outermost_heavy_atom_ang": 2.4, "binding_energy_eV": {"r²SCAN": 284.63, "RPBE": 284.64, "PBEsol": 284.66}, "shifts": [{"from": "free EtSH's C bonded to 2 H, C and S", "eV": {"r²SCAN": -1.81, "RPBE": -1.93, "PBEsol": -1.77}, "initial-state_part_in_r²SCAN_eV": 1.1, "final-state_part_in_r²SCAN_eV": -2.91}], "in_r²SCAN": {"bader_charge_without_and_with_the_hole_e": [-0.09, -1.08], "species'_gain_of_bader_electrons_with_the_hole": 0.67, "correction_for_the_hole's_images_already_included_eV": -0.07}}, {"line": "C 1s", "atom": "C3", "which_is": "C in C2H5S, bonded to 3 H and C", "atoms_like_it_with_itself": 1, "bond_lengths_ang": {"H": [1.09, 1.09, 1.09], "C": [1.51]}, "height_over_the_clean_face's_outermost_heavy_atom_ang": 3.1, "doubt": "With a hole in every cell the work function is under 2 eV, so the species probably draws too many electrons. In one such test, putting the holes twice as far apart cut those by 30%, and the line by 0.11 eV.", "binding_energy_eV": {"r²SCAN": 284.96, "RPBE": 285.04, "PBEsol": 284.93}, "shifts": [{"from": "free EtSH's C bonded to 3 H and C", "eV": {"r²SCAN": -0.85, "RPBE": -0.91, "PBEsol": -0.84}, "initial-state_part_in_r²SCAN_eV": 0.87, "final-state_part_in_r²SCAN_eV": -1.72}], "in_r²SCAN": {"bader_charge_without_and_with_the_hole_e": [0.04, -1.11], "species'_gain_of_bader_electrons_with_the_hole": 0.45, "correction_for_the_hole's_images_already_included_eV": -0.24}}, {"line": "Mo 3d5/2", "atom": "Mo4", "which_is": "surface Mo bonded to H, O and 10 Mo, and to S of the species", "atoms_like_it_with_itself": 1, "bond_lengths_ang": {"H": [1.85], "O": [2.12], "Mo": "2.65 to 3.25", "species S": [2.46]}, "height_over_the_clean_face's_outermost_heavy_atom_ang": -1.1, "binding_energy_eV": {"r²SCAN": 228.14, "RPBE": 228.1, "PBEsol": 228.09}, "shifts": [{"from": "the substrate's own line", "eV": {"r²SCAN": 0.24, "RPBE": 0.21, "PBEsol": 0.19}, "initial-state_part_in_r²SCAN_eV": 0.34, "final-state_part_in_r²SCAN_eV": -0.1}], "in_r²SCAN": {"bader_charge_without_and_with_the_hole_e": [0.66, 0.19], "correction_for_the_hole's_images_already_included_eV": 0.0}}, {"line": "Mo 3d5/2", "atom": "Mo5", "which_is": "surface Mo bonded to H, O and 10 Mo", "atoms_like_it_with_itself": 1, "bond_lengths_ang": {"H": [1.98], "O": [2.04], "Mo": "2.60 to 3.20"}, "height_over_the_clean_face's_outermost_heavy_atom_ang": -1.2, "binding_energy_eV": {"r²SCAN": 228.08, "RPBE": 228.03, "PBEsol": 228.02}, "shifts": [{"from": "the substrate's own line", "eV": {"r²SCAN": 0.19, "RPBE": 0.13, "PBEsol": 0.12}, "initial-state_part_in_r²SCAN_eV": 0.28, "final-state_part_in_r²SCAN_eV": -0.09}], "in_r²SCAN": {"bader_charge_without_and_with_the_hole_e": [0.47, 0.01], "correction_for_the_hole's_images_already_included_eV": 0.0}}, {"line": "Mo 3d5/2", "atom": "Mo6", "which_is": "surface Mo bonded to O and 10 Mo, and to S of the species", "atoms_like_it_with_itself": 1, "bond_lengths_ang": {"O": [2.08], "Mo": "2.65 to 3.18", "species S": [2.38]}, "height_over_the_clean_face's_outermost_heavy_atom_ang": -1.1, "binding_energy_eV": {"r²SCAN": 228.11, "RPBE": 228.07, "PBEsol": 228.05}, "shifts": [{"from": "the substrate's own line", "eV": {"r²SCAN": 0.21, "RPBE": 0.17, "PBEsol": 0.16}, "initial-state_part_in_r²SCAN_eV": 0.31, "final-state_part_in_r²SCAN_eV": -0.1}], "in_r²SCAN": {"bader_charge_without_and_with_the_hole_e": [0.54, 0.09], "correction_for_the_hole's_images_already_included_eV": 0.0}}, {"line": "Mo 3d5/2", "atom": "Mo7", "which_is": "surface Mo bonded to 2 O and 10 Mo, and to S of the species", "atoms_like_it_with_itself": 1, "bond_lengths_ang": {"O": [2.06, 2.07], "Mo": "2.69 to 3.18", "species S": [2.49]}, "height_over_the_clean_face's_outermost_heavy_atom_ang": -1.1, "binding_energy_eV": {"r²SCAN": 228.33, "RPBE": 228.29, "PBEsol": 228.28}, "shifts": [{"from": "the substrate's own line", "eV": {"r²SCAN": 0.44, "RPBE": 0.39, "PBEsol": 0.38}, "initial-state_part_in_r²SCAN_eV": 0.54, "final-state_part_in_r²SCAN_eV": -0.1}], "in_r²SCAN": {"bader_charge_without_and_with_the_hole_e": [0.74, 0.27], "correction_for_the_hole's_images_already_included_eV": 0.0}}], "agreement_of_the_functionals": {"shifts_whose_sign_they_agree_on": 7, "shifts_whose_sign_they_disagree_on": 0, "their_mean_span": "0.10 eV, or 13% of the shifts' mean size"}, "clean_face's_top_atoms'_binding_energies_in_r²SCAN_eV": ["Mo bonded to 2 O and 10 Mo, 1.1 Å deep: 228.29", "Mo bonded to O and 10 Mo, 1.2 Å deep: 228.05", "Mo bonded to 14 Mo, 3.4 Å deep: 228.01"], "structure": {"about": "In Å, with z along the outward normal. The atoms with lines are numbered, and the rest of the species and the slab's nearest atoms follow.", "cell_ang": [[10.891, 0.0, 0.0], [-3.63, 10.268, 0.0], [0.0, 0.0, 22.0]], "atoms": ["S1 0.00 0.00 0.00", "C2 0.77 -0.01 1.68", "C3 0.45 1.29 2.39", "Mo4 0.24 1.68 -1.78", "Mo5 2.98 -6.01 -1.89", "Mo6 1.25 -0.93 -1.80", "Mo7 -1.44 -0.98 -1.78", "H 0.92 1.28 3.38", "H 0.85 2.14 1.84", "H -0.62 1.42 2.52", "H 1.84 -0.14 1.49", "H 0.36 -0.89 2.18", "H -0.91 2.67 -0.73", "O 4.43 -5.19 -0.71", "O -2.94 -0.04 -0.72", "O -1.97 -2.66 -0.69", "O 2.77 -0.06 -0.68", "O 1.82 2.55 -0.67", "Mo 0.38 -6.10 -1.84", "Mo 2.10 -3.44 -1.88", "Mo -2.41 1.59 -1.87", "Mo 4.01 -4.80 -4.05", "Mo 2.19 -7.37 -4.09", "Mo 2.18 0.34 -4.02", "Mo -0.52 -3.55 -1.82", "Mo -0.52 0.33 -4.05", "Mo 0.36 -2.23 -4.07", "Mo -2.35 -2.25 -4.06", "Mo 1.29 2.91 -4.05", "Mo 4.06 -1.00 -1.86", "Mo -4.26 -0.88 -1.93", "Mo 5.84 -6.14 -1.85", "Mo 3.12 1.57 -1.85", "O 3.52 -2.63 -0.71", "Mo 1.27 -4.79 -4.10", "Mo 4.94 -3.58 -1.84"]}, "run_times": ["the ground state of a slab in VASP, in PBEsol and then RPBE and then r²SCAN (81 atoms): 1,914 s on 16 vCPUs (Intel Xeon).", "a core hole of a slab in VASP, in PBEsol and then RPBE and then r²SCAN, 7 runs (81 atoms): 2,425 to 5,704 s each on 16 vCPUs (AMD EPYC, Intel Xeon)."]}